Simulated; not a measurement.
{"formula": "Nd2AlO3N", "space_group": "I4mm", "property": "relaxed structure and formation energy", "method": {"name": "r²SCAN", "program": "our DFT code", "known_error": "On compounds of trivalent lanthanides with 4f in the core in our tests, it missed measured volumes by 1.5% and five formation enthalpies by 0.1 eV per atom on average. Its competing phases and elements may have used any of our builds. Put on one zero, their energies agreed within 0.13 meV per atom in nine of ten, but about one magnetic run in fifty ended in another state."}, "notes": ["The hull is built from a list of measured and predicted phases of these elements, in the same method. Most of those were relaxed by a learned potential and then loosely by DFT, which in a few left the potential's cell as it was.", "A label such as Nd1 counts that element's sites, in the structure's order.", "Our list of phases has no other structure of this formula, so none was compared.", "Nd is calculated as trivalent, with its 4f electrons held in the core, so their moment and levels are left out. Its PAW file is pslibrary's, regenerated with an added f projector that was set by agreement with VASP.", "Holding 4f in the core leaves false steps in formation energy from one lanthanide to the next. In our tests against measurement, and relative to La₂O₃, the sesquioxides in plain r²SCAN are bound too weakly by 0.4 eV for each Pr, 0.25 for Nd and 0.1 for Sm, and too strongly by up to 0.1 for Tb to Er and 0.2 for Tm. Gd's and Lu's, with 4f in the valence, are 0.15 and 0.2 too weak on that scale. The steps are smaller in alloys. The energy above the hull mostly cancels these steps. A frozen 4f shell overstates the lanthanides' contraction. In our r²SCAN tests against measured cells, insulators' volumes were typically 2% too large with Pr or Nd and 1 to 2% too small with Dy to Tm, against 0.5% too large with Y, La or Lu.", "The gap in r²SCAN is typically 20 to 30% too narrow, by our tests."], "values": {"formation_energy_eV_per_atom": -3.027, "energy_above_hull_meV_per_atom": 22, "band_gap_eV": 1.39, "gap_is_direct": false, "least_direct_gap_eV": 1.43, "density_g_per_cm3": 7.26, "volume_Å3_per_atom": 12.34, "magnetic_order_without_4f_moments": "none", "dimensions_of_bonding": 3, "is_polar": true, "nearest_neighbours_Å": {"Al–O": 1.86, "Al–N": 2.02, "Nd–N": 2.37, "Nd–O": 2.39}, "neighbours": {"Nd1": "1 N at 2.37 Å and 8 O (4 at 2.54 and 4 at 2.64 Å)", "Nd2": "5 O (1 at 2.39 and 4 at 2.64 Å) and 4 N at 2.64 Å", "Al": "5 O (4 at 1.86 and 1 at 2.15 Å) and 1 N at 2.02 Å [AlO₅N octahedron, uneven bonds, angles 85 to 95°]", "O1": "1 Al at 2.15 Å and 5 Nd (1 at 2.39 and 4 at 2.64 Å)", "O2": "2 Al at 1.86 Å (171° apart) and 4 Nd (2 at 2.54 and 2 at 2.64 Å)", "N": "1 Al at 2.02 Å and 5 Nd (1 at 2.37 and 4 at 2.64 Å)"}, "shortest_distances_of_other_pairs_Å": {"Nd–Al": 3.14, "Nd–Nd": 3.61, "Al–Al": 3.71}, "lowest_mixture_of_other_formulas": [{"formula": "Nd2O3", "space_group": "Ia-3", "share_of_atoms": 0.714, "formation_energy_eV_per_atom": -3.616, "structure_is_from": "the Materials Project"}, {"formula": "AlN", "space_group": "P6_3mc", "share_of_atoms": 0.286, "formation_energy_eV_per_atom": -1.631, "structure_is_from": "the Materials Project"}], "energy_above_that_mixture_meV_per_atom": 22}, "measured": ["Measured at an unlisted temperature: a = 3.705 Å and c = 12.530 Å (Revue de Chimie Minerale 19, 684, 1982; COD 1530349). The relaxed volume is 0.4% larger. In the measured cell, the relaxed fractional coordinates put every atom within 0.16 Å of its measured place. One Al atom's nearest N in the measured crystal lies at 2.13 Å, and in the relaxed one those two lie 2.01 Å apart. One Nd atom's nearest N in the measured crystal lies at 2.44 Å, and in the relaxed one those two lie 2.37 Å apart. Either the calculation or the measurement may be at fault, since published coordinates are often much less sure than the cell.", "Measured: density 7.23 g/cm³ (tetragonal, X-ray density from lattice parameters).", "Measured: volume 12.28 Å³/atom (diffraction)."], "structure": {"cell": {"a": 3.711, "c": 12.541}, "sites": [["Nd", "2a", 0, 0, 0], ["Nd", "2a", 0, 0, 0.2881], ["Al", "2a", 0, 0, 0.6504], ["O", "2a", 0, 0, 0.4788], ["O", "4b", 0, 0.5, 0.1382], ["N", "2a", 0, 0, 0.811]], "relaxed_in": "r²SCAN", "before_relaxation": {"source": "a measured one from the Crystallography Open Database", "space_group": "I4mm", "cell": {"a": 3.705, "c": 12.53}, "sites": [["Nd", "2a", 0, 0, 0], ["Nd", "2a", 0, 0, 0.2868], ["Al", "2a", 0, 0, 0.6351], ["O", "2a", 0, 0, 0.4686], ["O", "4b", 0, 0.5, 0.1437], ["N", "2a", 0, 0, 0.8051]]}}, "notes_on_the_results": {"notes": ["DFT reaches this structure both by itself and after a learned potential has taken the relaxation's first steps. No distortion of lower symmetry was looked for, except any that an order of spins or orbitals brings, so the crystal may be unstable against one.", "Through its 8 O and 1 N, Nd1 shares faces with 5 Nd and 4 Al, edges with 4 Nd, and corners with 8 Nd and 1 Al. Through its 5 O and 4 N, Nd2 shares faces with 5 Nd and 4 Al, edges with 4 Nd, and corners with 8 Nd and 1 Al. Through its 5 O and 1 N, Al shares faces with 8 Nd, and corners with 2 Nd and 4 Al (Al–O–Al 171°).", "The formation energy is relative to double hcp Nd, fcc Al, O₂ molecules and N₂ molecules.", "The relaxed crystal is itself among the listed phases, one from the Materials Project, and the Materials Project or the COD lists a sample in its space group.", "No moments survive from a start with parallel spins.", "The band gap is indirect, from Γ to the zone-boundary point k = (0, 0, 1). The least direct gap lies at the zone-boundary point k = (0, 0, 1). Here k is in the reciprocal axes of the conventional cell."]}, "run_times": {"relaxation_and_ground_state": ["Our DFT code, r²SCAN single point, 3 runs (7 atoms): from 10 s (100 k-points, spin-polarised) to 11 s (400 k-points) on 4 vCPUs (AMD EPYC), summing to 31 s.", "Our DFT code, r²SCAN relaxation, 2 runs (7 atoms, 100 k-points): 11 s (6 steps) and 14 s (7 steps) on 4 vCPUs (AMD EPYC).", "Our DFT code, r²SCAN single point with band energies, 2 runs (7 atoms, 100 k-points): 7 s (bands at 6 k-points) and 11 s (bands at 65 k-points) on 4 vCPUs (AMD EPYC).", "Together these used 4.9 vCPU-minutes."]}}